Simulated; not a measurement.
{"film": "amorphous Al₂SiO₅", "guest": "Ag", "method": "Plane-wave PAW DFT in our DFT code, at Γ, in fixed periodic cells with one added atom of the guest. Many starts were proposed by a learned potential, and r²SCAN found every structure here, with a cutoff of 330 eV, coarse grids and a held total spin. Energies are single points at those structures, with a free spin and the program's search for lower electronic states, in r²SCAN, r²SCAN+rVV10 and PBEsol at 570 eV, and in HSE06 and DD-PBE0 at 510 eV. (The cutoffs are smooth, and the program's warnings quote their upper ends, 10% higher.) Another method may prefer another site, spin or path than r²SCAN's. DD-PBE0 is PBE0 with 1/ε∞ of exact exchange, here 0.39. A full shell with a wide gap was tested for a magnetic state only in r²SCAN. There is no spin–orbit coupling, and no thermal or zero-point term. A cell's highest filled and lowest empty Kohn–Sham levels are given where they lie at the guest, shifted for its images, which can put them outside the gap.", "cells": "The film is modelled by 6 periodic cells, with no surface, which were chosen from 8 for a low energy, a wide gap and few dangling bonds. First the learned potential PET-MAD-S 1.6 quenched them from the melt at a median rate of about 70 K/ps, with springs to keep hot anions from pairing. r²SCAN, in an earlier build of our DFT code, then aged each by keeping whichever of over 100 local disturbances lowered it, and r²SCAN+rVV10 relaxed it to zero stress. This record uses 2 of them.", "check_against_measurements": "We found no measured energy of solution or charge level to check these against. Ten ions' bonds in silica, two silicate glasses and As₂Se₃ were a mean of 3.7% from those in X-ray absorption, and mostly too long, which missed our mark of 3%. The measured ions have compensating charges nearby, which these lack, and six are in a glass of another composition.", "known_errors": "Cells scatter by a median 0.14 eV, and in 10 trials another seed's first search moved the stablest energy by a mean of 0.15 eV (each about 6% of a typical one), and at worst by 0.65 eV. In cells four times as large, 9 energies at charge +1 moved by a mean of 0.02 eV (about 1%), 16 at +2 by 0.10 eV (2%), and 10 at higher charges by 0.25 eV (5%), and at worst by 0.53 eV. About a tenth of charged sites have a potential that is centred away from the guest, and can be further off. VASP's r²SCAN, at the same structures, differed from 21 energies of solution by a mean of 0.04 eV (1.5%). A search twice as hard found a site over 0.1 eV lower for 16 of 81 charges, and ended that much higher for 3. Real films have rarer and deeper sites, and other defects, than a few small cells do, and their density may differ.", "film_alone": {"atoms_in_a_cell": {"Al": 28, "O": 70, "Si": 14}, "density_g_per_cm3": 2.85, "r²SCAN_permittivity_at_Γ_as_a_median_of_three_cells": {"static": 6.53, "optical": 2.55}, "gap_at_Γ_eV": {"r²SCAN": 4.64, "r²SCAN+rVV10": 4.55, "PBEsol": 3.92, "HSE06": 5.75, "DD-PBE0": 7.94}}, "definitions": "An energy of solution is that of moving one atom from its own crystal (fcc Ag, relaxed in each semilocal method on a dense mesh), or from the vacuum, to the lowest site found in a cell. Any electrons go to or from the middle of that method's gap. A real contact sets another Fermi level, and each eV higher adds the charge × 1 eV, so a negative energy needn't mean that the metal dissolves. A charge is the whole cell's, and needn't be the guest's oxidation state. Its images are corrected by Kumagai and Oba's scheme. Charges from −1 to +2 were tried. A learned potential relaxed over 100 starts in a cell, in its voids and its bonds, and at each charge r²SCAN relaxed the lowest few and some others. The guest replaces no atom, so a slow reaction with the film could end lower. A charge has values only if r²SCAN leaves no loose electron, hole or spin in the film in at least half of the cells, though the film's own bonds may take up or give a pair of electrons. A level under 0 or over the gap lies in a band. Two of the film's atoms count as bonded up to 0.33 Å over their covalent radii's sum, unless both are Si, Ge, B or P and they share two or more N, O or C neighbours. A bond is listed as broken or made only if their distance also changes by over 0.5 Å, and a metal's contacts with metals, Si or Ge aren't listed.", "stablest_charge_at_mid-gap": {"r²SCAN": "+1", "r²SCAN+rVV10": "+1", "PBEsol": "+1", "HSE06": "+1", "DD-PBE0": "+1"}, "its_mean_energy_of_solution_eV": {"from_its_crystal": {"r²SCAN": 1.01, "r²SCAN+rVV10": 0.88, "PBEsol": 1.27}, "from_the_free_atom": {"r²SCAN": -1.86, "r²SCAN+rVV10": -2.29, "PBEsol": -1.82, "HSE06": -1.62, "DD-PBE0": -1.98}}, "references'_moments_μB": {"the_free_atom": 1.0}, "mean_charge_levels_over_the_valence_edge_eV": {"r²SCAN": {"+1/−1": 3.39}, "r²SCAN+rVV10": {"+1/−1": 3.37}, "PBEsol": {"+1/−1": 2.84}, "HSE06": {"+1/−1": 4.27}, "DD-PBE0": {"+1/−1": 5.69}}, "methods_agree_on": {"the_stablest_charge": true, "the_sign_from_its_crystal": true, "the_sign_from_the_free_atom": true}, "by_charge": {"−1": {"mean_from_its_crystal_eV": {"r²SCAN": 3.15, "r²SCAN+rVV10": 3.08, "PBEsol": 3.01}, "mean_from_the_free_atom_eV": {"r²SCAN": 0.28, "r²SCAN+rVV10": -0.09, "PBEsol": -0.07, "HSE06": 1.18, "DD-PBE0": 1.46}, "r²SCAN_lowest_sites": {"cell 1": {"from_its_crystal_eV": 2.98, "charge_correction_in_that_eV": 0.15, "film's_bonds_changed": {"broken": {"Al–O": 2, "Si–O": 1}, "made": {"Al–O": 3, "Si–O": 1}}, "neighbours_Å": "O 2.28, Al 2.46, Si 2.64, O 2.69", "guest's_Bader_charge_e": -0.36, "cell's_moment_μB": 0, "highest_filled_level": {"over_the_film's_valence_edge_eV": 1.87, "share_on_the_guest": 0.34}, "atoms_within_3.6_Å_of_the_guest_xyz": "O -1.14 -1.86 -0.67; Al 1.81 0.88 -1.41; Si 1.60 1.51 1.45; O 0.72 0.65 2.51; O 0.68 2.85 1.09; O -2.00 2.35 0.63; Al 0.00 -3.17 -0.46; O 2.99 0.68 0.96; Si -1.89 -1.57 -2.09; O 0.85 1.80 -2.63; O -1.26 -0.95 2.90; O 2.53 -0.53 -2.19; O -1.00 -0.86 -3.21; O 1.32 -2.89 -1.46; Si -0.71 3.40 0.53; O 2.23 -1.58 2.25"}, "cell 2": {"from_its_crystal_eV": 3.32, "charge_correction_in_that_eV": 0.28, "film's_bonds_changed": {"broken": {"Si–O": 1}, "made": {"Al–O": 1, "Si–O": 1}}, "neighbours_Å": "O 2.17, Al 2.43, Al 3.02", "guest's_Bader_charge_e": -0.55, "cell's_moment_μB": 0, "highest_filled_level": {"over_the_film's_valence_edge_eV": 3.05, "share_on_the_guest": 0.4}, "atoms_within_3.6_Å_of_the_guest_xyz": "O 0.19 -0.54 -2.09; Al 0.90 0.12 2.26; O -0.95 -2.68 0.48; Al 0.22 2.91 0.75; O 0.53 2.06 2.36; Al 1.76 0.03 -2.66; O 0.29 -1.73 2.67; O -1.43 2.89 0.38; Si 0.28 -2.88 1.47; O 3.22 1.29 0.30; O 2.65 -0.01 2.43"}}}, "0": {"mean_from_its_crystal_eV": {"r²SCAN": 2.47, "r²SCAN+rVV10": 2.34, "PBEsol": 2.48}, "mean_from_the_free_atom_eV": {"r²SCAN": -0.4, "r²SCAN+rVV10": -0.83, "PBEsol": -0.6, "HSE06": 0.29, "DD-PBE0": 0.38}, "r²SCAN_lowest_sites": {"cell 1": {"from_its_crystal_eV": 2.71, "film's_bonds_changed": "none", "neighbours_Å": "O 2.35, O 2.53, O 2.55, O 2.60, O 2.67", "guest's_Bader_charge_e": 0.52, "cell's_moment_μB": 1.0, "guest's_Hirshfeld_moment_μB": 0.18, "atoms_within_3.6_Å_of_the_guest_xyz": "O 0.48 -1.84 -1.38; O -0.73 2.42 0.11; O 0.36 -0.91 2.35; O -2.11 0.15 1.51; O 2.47 0.87 -0.55; O -1.70 -0.71 -2.31; Si -0.38 -1.54 -2.72; O 2.39 0.65 2.00; Al -2.67 -1.47 1.25; Si 1.25 0.30 3.07; Si 2.84 1.63 0.81; Si -1.79 2.78 -1.09; Si 0.61 3.43 0.09; O 1.85 2.92 0.96"}, "cell 2": {"from_its_crystal_eV": 2.23, "film's_bonds_changed": "none", "neighbours_Å": "O 2.38, O 2.69, Al 2.84", "guest's_Bader_charge_e": 0.11, "cell's_moment_μB": 1.0, "guest's_Hirshfeld_moment_μB": 0.35, "highest_filled_level": {"over_the_film's_valence_edge_eV": 2.87, "share_on_the_guest": 0.38}, "atoms_within_3.6_Å_of_the_guest_xyz": "O -1.75 -1.57 0.39; O 1.14 0.94 2.24; Al -0.41 2.78 -0.42; O 0.63 -2.14 -1.75; O -0.05 0.10 -2.87; O 1.29 2.57 -0.17; Al -2.81 -0.22 0.70; O 2.37 -0.35 -1.85; O 2.34 -1.28 1.50; Al -0.40 1.69 2.52; Si 1.17 -0.97 -2.71; O -1.05 2.37 -1.98; Al 0.99 -2.44 2.00; O 0.36 -3.25 0.65; O -0.91 2.97 1.34; Si -1.34 1.10 -2.91; O -2.98 1.51 0.80; Si 2.45 0.07 2.49"}}}, "+1": {"mean_from_its_crystal_eV": {"r²SCAN": 1.01, "r²SCAN+rVV10": 0.88, "PBEsol": 1.27}, "mean_from_the_free_atom_eV": {"r²SCAN": -1.86, "r²SCAN+rVV10": -2.29, "PBEsol": -1.82, "HSE06": -1.62, "DD-PBE0": -1.98}, "r²SCAN_lowest_sites": {"cell 1": {"from_its_crystal_eV": 1.01, "charge_correction_in_that_eV": 0.26, "film's_bonds_changed": "none", "neighbours_Å": "O 2.31, O 2.46, O 2.50, O 2.54, O 2.64", "guest's_Bader_charge_e": 0.73, "cell's_moment_μB": 0, "atoms_within_3.6_Å_of_the_guest_xyz": "O 0.47 -1.82 -1.34; O -0.70 2.36 0.03; O 0.37 -0.93 2.29; O -2.11 0.12 1.41; O 2.42 0.85 -0.60; O -1.69 -0.70 -2.26; O 2.37 0.63 1.95; Si -0.39 -1.55 -2.71; Si 1.25 0.28 3.03; Al -2.70 -1.51 1.23; Si 2.84 1.61 0.76; Si 0.61 3.41 0.03; Si -1.79 2.75 -1.14; O 1.85 2.90 0.90"}, "cell 2": {"from_its_crystal_eV": 1.01, "charge_correction_in_that_eV": 0.23, "film's_bonds_changed": {"broken": {"Al–O": 3, "Si–O": 1}, "made": {"Al–O": 1, "Si–O": 1}}, "neighbours_Å": "O 2.36, O 2.45, O 2.53, O 2.64", "guest's_Bader_charge_e": 0.71, "cell's_moment_μB": 0, "highest_filled_level": {"over_the_film's_valence_edge_eV": -0.25, "share_on_the_guest": 0.56}, "atoms_within_3.6_Å_of_the_guest_xyz": "O -2.14 -0.64 -0.76; O -0.10 -1.52 -1.92; O 1.66 0.32 1.89; O 2.37 1.04 -0.50; O 0.08 -1.43 2.47; Si 2.34 1.52 1.04; O 1.05 -2.81 0.14; O 0.41 2.08 -2.27; Si 0.96 -2.63 -1.47; O -1.33 2.64 1.19; Al -1.78 -1.21 -2.39; O 1.33 2.79 1.11; Al 0.02 -3.01 1.55; Si -3.40 0.05 -0.10; Si 1.68 -0.98 2.82; O -1.50 0.47 -3.20; Al 2.25 2.04 -1.90; O -3.24 0.00 1.54"}}}}, "charges_with_no_value": {"+2": "In r²SCAN a hole lies in the film, or in a new bond between its anions, in most or all of the cells."}, "doubts": ["Some of these results are doubtful; see the notes after them."], "notes_on_the_results": {"doubts": ["At charge 0 in cell 1, in PBEsol, an electron lies in the film, away from the guest.", "At charge 0 in cell 1, in r²SCAN, r²SCAN+rVV10 and HSE06, much of the spin lies in the film, away from the guest.", "At charge 0 in cell 1, the program questions the state or energy in HSE06 (gap_may_close)."]}, "run_times": ["the guest's starting places, by geometry alone, 2 runs: 6 s each on 4 vCPUs (AMD EPYC 9755).", "relaxations with a learned potential, and not DFT, 16 runs (113 atoms): 6 to 20 s each on one shared H100.", "relaxations at each charge, in r²SCAN at the searches' cutoff, in our DFT code, 2 runs (113 atoms): 62 to 69 s each on one H100.", "single points in r²SCAN, then r²SCAN+rVV10, then PBEsol, with the search for lower states, in our DFT code, 8 runs (112 to 113 atoms): 40 to 212 s each on 8 vCPUs (AMD EPYC, AMD EPYC 9755).", "single points in HSE06, then DD-PBE0, with the search for lower states, in our DFT code, 2 runs (112 atoms): 13 to 15 s each on one H200.", "single points in HSE06, then DD-PBE0, with the search for lower states, in our DFT code, 6 runs (113 atoms): 15 to 52 s each on one H100.", "relaxations of the film with the guest taken out, in r²SCAN at the searches' cutoff, in our DFT code, 2 runs (112 atoms): 154 to 348 s each on 4 vCPUs (AMD EPYC 9755).", "single points in r²SCAN, with the search for lower states, in our DFT code, 2 runs (112 atoms): 46 to 48 s each on 8 vCPUs (AMD EPYC 9755).", "relaxations at each charge, in r²SCAN at the searches' cutoff, in our DFT code (113 atoms): 67 s on 4 vCPUs (AMD EPYC 9755).", "the free atom in r²SCAN, in our DFT code (1 atoms): 19 s on 8 vCPUs (AMD EPYC).", "the free atom in r²SCAN+rVV10, in our DFT code (1 atoms): 20 s on 8 vCPUs (AMD EPYC).", "the free atom in PBEsol, in our DFT code (1 atoms): 10 s on 8 vCPUs (AMD EPYC).", "the free atom in HSE06, in our DFT code (1 atoms): 25 s on 8 vCPUs (AMD EPYC).", "the free atom in DD-PBE0, in our DFT code (1 atoms): 73 s on 8 vCPUs (AMD EPYC 9755).", "the guest's own crystal, relaxed in r²SCAN, in our DFT code (1 atoms): 9 s on 8 vCPUs (AMD EPYC).", "the guest's own crystal, relaxed in r²SCAN+rVV10, in our DFT code (1 atoms): 10 s on 8 vCPUs (AMD EPYC).", "the guest's own crystal, relaxed in PBEsol, in our DFT code (1 atoms): 7 s on 8 vCPUs (AMD EPYC)."]}